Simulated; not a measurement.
{"formula": "CsAuCl3", "space_group": "I4/mmm", "property": "relaxed structure and ground state", "method": {"name": "BLYP", "program": "dft", "in_general": "The crystal is relaxed with density functional theory in a plane-wave PAW code, using BLYP, a GGA functional, with spin. DFT starts from a learned potential's guess (PET-MAD or PET-OMat) where that lies near the starting structure, and from the starting structure too where the guess goes far. A few collinear magnetic orders are tried wherever a moment survives, and the relaxation keeps the starting symmetry unless such an order lowers it. All this is at 0 K, for perfectly ordered crystals, without zero-point energy, spin–orbit coupling, a Hubbard U or long-range dispersion forces."}, "values": {"volume_Å3_per_atom": 36.39, "density_g_per_cm3": 3.98, "formation_energy_eV_per_atom": -1.139, "band_gap_eV": 1.0, "least_direct_gap_eV": 1.0, "magnetic_order": "none"}, "structure": {"cell": {"a": 7.897, "c": 11.67}, "sites": [["Cs", "4d", 0, 0.5, 0.25], ["Au", "2a", 0, 0, 0], ["Au", "2b", 0, 0, 0.5], ["Cl", "4e", 0, 0, 0.2005], ["Cl", "8h", 0.2867, 0.2867, 0]], "relaxed_in": "BLYP", "starting_structure": "a measured one from the Crystallography Open Database", "before_relaxation": {"space_group": "I4/mmm", "cell": {"a": 7.49, "c": 10.87}, "sites": [["Cs", "4d", 0, 0.5, 0.25], ["Au", "2a", 0, 0, 0], ["Au", "2b", 0, 0, 0.5], ["Cl", "4e", 0, 0, 0.212], ["Cl", "8h", 0.272, 0.272, 0]]}}, "measured": ["Measured at an unlisted temperature: a = 7.490 Å and c = 10.870 Å (Elliott and Pauling, Journal of the American Chemical Society, 1938; COD 1010201). Cells that old were often given in kX units, and so may be 0.2% too short. The relaxed volume is 19.3% larger. In the measured cell, the relaxed fractional coordinates put every atom within 0.16 Å of its measured place."], "notes_on_the_results": {"notes": ["Relaxed CsAuCl₃: space group I4/mmm, 10 atoms in the primitive cell, 36.39 Å³ per atom, 3.98 g/cm³", "Neighbours: Cs has 12 Cl (4 at 3.99 and 8 at 4.06 Å) [distorted CsCl₁₂ cuboctahedron]. Au1 has 6 Cl (2 at 2.34 and 4 at 3.20 Å, the nearest two 180° apart). Au2 has 4 Cl at 2.38 Å [AuCl₄ square]. Cl1 has 1 Au at 2.34 Å and 4 Cs at 3.99 Å. Cl2 has 2 Au at 2.38 and 3.20 Å (180° apart) and 4 Cs at 4.06 Å.", "Formation energy: −1.139 eV per atom, from bcc Cs (space group Im-3m), fcc Au (space group Fm-3m) and Cl₂ molecules.", "Magnetism: no moments survive from a start with parallel spins.", "Band gap (BLYP): 1.00 eV, direct, at a point near k = (0.47, 0, 0.06). The conduction bands are as low at the zone-boundary point k = (0.5, 0, 0.5), to within 0.01 eV. Here k is in the reciprocal axes of the conventional cell."]}, "run_times": {"this_calculation": ["BLYP single point (10 atoms, 3×3×3 k-mesh, spin-polarised): 9 s on 4 vCPUs (Intel Xeon).", "BLYP relaxation, 3 runs (10 atoms): from 9 s (5×5×5 k-mesh, 2 steps) to 18 s (75 k-points, 7 steps) on 4 vCPUs (Intel Xeon), summing to 39 s.", "BLYP single point with band energies, 3 runs (10 atoms, 3×3×3 k-mesh): from 9 s (bands at 31 k-points) to 18 s (bands at 30 k-points) on 4 vCPUs, summing to 36 s.", "Together these used 5.6 vCPU-minutes."]}}